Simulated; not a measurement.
{"formula": "ZrO2", "space_group": "P2_1/c", "property": "point defect", "of": {"defect": "P on O's site", "site": ["O", "4e", 0.4313, 0.1674, 0.6551]}, "method": {"name": "r²SCAN supercell at one k-point, searched from several starting structures in PBEsol, corrected for its size, and set against HSE06's band edges, with the energies of the states that are stable or nearly so from a larger supercell of 144 atoms", "program": "VASP 6.6.1, with our DFT code for the band edges and the permittivity, and pydefect 0.10.1 for the correction", "known_error": "This sort of defect wasn't checked systematically, but donors' levels deeper than 0.1 eV were 0.4 eV from measured ones on average, and anion vacancies' 0.6 eV; formation energies were 0.5 eV off for Schottky and Frenkel pairs, nearly all in halides, and a like calculation of neutral oxygen vacancies was 0.8 eV off; those tests had no larger supercell."}, "notes": ["The remaining notes are on the crystal's structure and ground state.", "The gap in r²SCAN is typically 20 to 30% too narrow, by our tests."], "caution": "Some of these results are doubtful; see the notes after them.", "structure": {"cell": {"a": 5.154, "b": 5.225, "c": 5.332, "beta": 99.41}, "sites": [["Zr", "4e", 0.2239, 0.0422, 0.2903], ["O", "4e", 0.0503, 0.7427, 0.5222], ["O", "4e", 0.4313, 0.1674, 0.6551]], "relaxed_in": "r²SCAN", "starting_structure": "a measured one from the Crystallography Open Database"}, "values": {"host_band_gap_eV": 5.21, "stable_charges": [3, 1, -1], "further_charges_may_be_stable": true, "transition_levels": [{"charges": "+3/+1", "above_valence_band_eV": 2.89, "below_conduction_band_eV": 2.32}, {"charges": "+1/-1", "above_valence_band_eV": 3.38, "below_conduction_band_eV": 1.83}], "formation_energy_with_fermi_level_at_valence_band_top_eV": {"+3": -5.19, "+2": -2.01, "+1": 0.59, "0": 4.18, "-1": 7.35}, "formation_energy_with_fermi_level_in_mid_gap_eV": null, "growth_for_these_energies": {"favours_the_defect": "most", "chemical_potentials_from_elements_at_0_K_eV": {"P": -0.14, "O": -4.12}, "in_equilibrium_with": ["solid ZrP₂ from the Materials Project"]}, "capture_of_a_carrier": {"charge_before": -1, "captures": "hole", "zero_phonon_line_eV": 3.17, "relaxation_energy_eV": 0.91, "mean_phonon_energy_meV": 57, "huang_rhys_factor": 16.0, "classical_barrier_to_nonradiative_capture_eV": 1.4, "emission_peak_if_radiative_eV": 2.26, "emission_width_at_300_K_eV": 0.6}}, "ground_state": {"method": "r²SCAN", "program": "our DFT code", "energy_above_hull_meV_per_atom": 0, "magnetic_order": "none"}, "notes_on_the_results": {"notes": ["Charges from +3 to −1 were calculated, in a supercell of 72 atoms whose images lie 9.6 Å apart. There, at one mean-value k-point, away from Γ, VASP relaxed 73 defect structures with PBEsol, and then, with r²SCAN, the best at each charge that the defect held. A relaxation stops, often at its first step in the second functional, once it is predicted to gain under 4 meV more in the first or 8 meV in the second, and that gain is counted. One that runs out of steps may have up to 50 meV left. The size correction (after Kumagai and Oba) uses a static permittivity of 17 to 23 by axis. Each of two sites of O had its own search through the charges. The numbers here are for the site O2, on which the defect costs least in r²SCAN, to within 0.05 eV, at a charge of +1.", "Aligned by the mean electrostatic potential, HSE06's valence-band top lies 0.70 eV below r²SCAN's, and its conduction-band bottom 0.36 eV above r²SCAN's, whose gap is 4.15 eV with the supercell's settings. Unless it is said below, a deep level stays put while those edges move, so its depth changes by that edge's shift.", "With r²SCAN, VASP also relaxed the states that are stable or nearly so in a larger supercell, of 144 atoms whose images lie 12.5 Å apart, and corrected them likewise. That changed their energies by +0.08 eV at +3, +0.04 eV at +2, +0.08 eV at +1, +0.03 eV at 0 and +0.02 eV at −1. The results include those changes, while the structures, the relaxation that follows a capture and any other state's energy are the first cell's. Counting from the valence-band top, the first cell alone gave (+3/+1) at 2.89 eV; (+1/−1) at 3.41 eV.", "The level (+3/+1) takes more than one electron at once (negative U), and there the charge +2 lies 0.29 eV higher. The level (+1/−1) takes more than one electron at once (negative U), and there the charge 0 lies 0.21 eV higher.", "At a charge of −1, it has 4 Zr at 2.40 to 2.83 Å and 6 O at 2.75 to 2.92 Å, where O had 3 Zr at 2.05 to 2.16 Å and 4 O at 2.55 to 2.97 Å, and lies 0.9 Å off the site. At a charge of +1, it has 1 O at 1.76 Å, where O had 3 Zr at 2.05 to 2.16 Å (of which 3 Zr are now 2.48 to 3.30 Å away), and lies 1.4 Å off the site. At a charge of +3, it has 2 O at 1.65 to 1.69 Å, where O had 3 Zr at 2.05 to 2.16 Å (of which 3 Zr are now 2.62 to 2.83 Å away), and lies 1.3 Å off the site.", "At a charge of −1 the defect can capture a hole from the valence-band top, which frees 3.17 eV. The atoms then move, by 2.0 amu^½ Å in mass-weighted distance, and give 0.91 eV to phonons, so the emission peaks at 2.26 eV. Of that relaxation, 0.30 eV is the correction for the cell's size, mostly for the ions' polarisation beyond it. The motion and its forces are only those within the cell. By the forces that set off that motion, the phonons' mean energy is 57 meV, and so the Huang–Rhys factor is 16. That makes the band 0.54 eV wide at half its height in the cold, and 0.60 eV at 300 K. The two states' parabolas cross 1.4 eV up, which is the classical barrier to capture without light. Any error in HSE06's gap passes into these energies. This capture is at the level (0/−1), 3.17 eV above the valence-band top and 2.04 eV below the conduction-band bottom. That isn't among the levels above, since the state at a charge of 0 misses being stable by 0.21 eV where it comes nearest. In that state, with one unpaired electron and 48% of the atoms' spin on one P, it has 4 Zr at 2.43 to 2.80 Å and 6 O at 2.62 to 2.95 Å, where O had 3 Zr at 2.05 to 2.16 Å and 2 O at 2.55 to 2.80 Å, and lies 1.0 Å off the site. Stiff modes rule the phonons' mean energy, so the Huang–Rhys factor is a lower bound. The hole is taken from its band's edge, though by this method it first traps itself in this crystal, by 0.38 eV, which would lower the zero-phonon line by as much. In our tests in GaN, this method's emission peaks were 0.15 to 0.9 eV too low.", "The levels on the other site are only for information, and are from r²SCAN's energies in the first supercell, counted from HSE06's valence-band top. On O1 it costs 0.01 eV less in mid-gap, and has (+3/−1) at 3.29 eV.", "These numbers aren't settled, and are only for information. In mid-gap the formation energy came out at 2.62 eV.", "O₂ is taken as no richer than at 1000 K and 1 bar, and all else is at 0 K. With the Fermi level less than 1.73 eV above the valence-band top its energy is below zero, so it would form until it had pushed the Fermi level back.", "No charge more positive than +3 was calculated, though it may reach one, so a level may be missing, and the formation energy too high. Only the nearest neighbours are listed, so longer bonds may be left out. An element's sites are numbered in the order in which the structure lists them. HSE06 often makes so wide a gap too narrow, by a few tenths of an eV or, in the widest, by over 2 eV, so levels may lie further from one edge or both than is given, and one just inside the true gap may be missed. The edges' error also passes into the formation energies of charged states, and of those with a shallow or localised carrier.", "The functionals r²SCAN, HSE06 and DD-RSH-CAM agree that this defect can turn positive (a donor level) or negative (an acceptor level), and that it is stable at a charge of +3, +1 and −1. A level counts here however deep it is, and needn't dope the crystal. Further charges may be stable in each. Of the levels that can be compared, (+3/+1) differs most: r²SCAN, HSE06 and DD-RSH-CAM put it 55%, 57% and 59% of the way up their gaps, and differ by 4% of the gap. These results aren't independent: each hybrid starts from r²SCAN's structures and spins and tries no other charge, and r²SCAN takes HSE06's band edges."]}, "run_times": {"this_property": ["Our DFT code, r²SCAN single point (12 atoms, 72 k-points): 8 s on 4 vCPUs (AMD EPYC).", "Our DFT code, HSE06 single point with band energies (12 atoms, 40 k-points, bands at 5 k-points): 29 s on 16 vCPUs (AMD EPYC).", "Our DFT code, r²SCAN single point with band energies (12 atoms, 126 k-points, bands at 4 k-points): 7 s on 4 vCPUs (AMD EPYC).", "Our DFT code, r²SCAN DFPT Γ-point phonons, permittivity and Born charges with their ground state (12 atoms, 72 k-points, further k-points of its own for the field's response): 28 s on 16 vCPUs (Intel Xeon).", "pydefect, finite-size charge corrections, 82 runs: 2 to 5 s each on 4 vCPUs (AMD EPYC), summing to 3.3 min.", "Its runs, timed or not, include those on the perfect crystal, and any on an element, but not those behind its hull of competing phases."]}}